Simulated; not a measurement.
{"formula": "Ba5ZrN4F2", "space_group": "Amm2", "property": "surface energy and band edges", "of": {"face": "(1 1 1)", "terminations": ["N, with Ba at 0.11 Å beneath it as cut", "Ba, with F at 0.16 Å beneath it as cut"]}, "method": {"name": "r²SCAN on a slab", "program": "dft"}, "notes": ["The cut breaks 5.1 Ba–F (2.71 to 2.86 Å), 5.1 Ba–N (2.65 to 2.75 Å) and 1.7 Zr–N (2.11 Å) bonds per nm², for the two new faces together.", "The slab's two sides differ, so its energy and stress are their means, and any pair of numbers is in the order of the terminations.", "The slab is bare and stoichiometric. A learned potential (PET-OMat) chose its cut.", "The remaining notes are on the crystal's structure and ground state.", "The gap in r²SCAN is typically 20 to 30% too narrow, by our tests."], "caution": "Some of these results are doubtful; see the notes after them.", "values": {"mean_surface_energy_J_per_m2": null, "ionisation_energy_eV": null, "electron_affinity_eV": null}, "structure": {"cell": {"a": 7.802, "b": 10.595, "c": 6.431}, "sites": [["Ba", "2a", 0, 0, 0], ["Ba", "8f", 0.2785, 0.1802, 0.4903], ["Zr", "2b", 0.5, 0, 0.0132], ["N", "4c", 0.2805, 0, 0.2041], ["N", "4e", 0.5, 0.1608, 0.8215], ["F", "4d", 0, 0.2116, 0.7641]], "relaxed_in": "r²SCAN", "starting_structure": "a calculated one from the Alexandria database", "slab": {"atoms": 60, "thickness_A": 22.5, "surface_cell": {"a": 6.2, "b": 9.96, "gamma": 73.3}}}, "ground_state": {"method": "r²SCAN", "program": "dft", "energy_above_hull_meV_per_atom": 35, "magnetic_order": "none"}, "notes_on_the_results": {"notes": ["Those differ slightly, which adds to the error of any difference between the runs, and can by itself fail a check.", "As cut, the slab has an electric field inside, from a polar cut or from charge that passes between its sides, and it wasn't relaxed. Another termination of this face needn't have one. Such a field tilts a slab's levels, and makes its energy depend on its thickness. So its figures are unreliable, and none is given as a value."], "on_the_method": {"known_error": "None applies, since it gives no value."}}, "run_times": {"this_property": ["The learned potential PET-OMat, first guess at the structure, which DFT may not use (12 atoms): 12 s on 4 vCPUs (AMD EPYC).", "The learned potential PET-OMat, screening and relaxations of candidate slabs, 4 runs (at most 128 atoms): from 78 s (1 face) to 7.6 min (12 faces) on 16 vCPUs (AMD EPYC), summing to 13 min.", "r²SCAN single point, 16 runs: from 12 s (24 atoms, 25 k-points, cell with vacuum) to 7.9 min (60 atoms, 54 k-points, cell with vacuum) on 16 vCPUs, summing to 22 min.", "r²SCAN single point, 9 runs: from 18 s (12 atoms, 60 k-points) to 64 s (24 atoms, 20 k-points, cell with vacuum) on 4 vCPUs (Intel Xeon), summing to 5.4 min.", "r²SCAN relaxation in a fixed cell, 6 runs (cell with vacuum): from 13 s (24 atoms, 9 k-points, 6 steps) to 72 s (36 atoms, 16 k-points, 8 steps) on 16 vCPUs, summing to 4.3 min.", "r²SCAN single point with band energies, 3 runs (cell with vacuum): from 28 s (36 atoms, 20 k-points, bands at 16 k-points) to 3.7 min (72 atoms, 15 k-points, bands at 17 k-points) on 16 vCPUs, summing to 5.2 min.", "r²SCAN single point with band energies, 2 runs (12 atoms, bands at 1 k-point): 16 s (36 k-points) and 24 s (84 k-points) on 4 vCPUs (Intel Xeon).", "HSE06 single point with band energies (12 atoms, 84 k-points, bands at 1 k-point): 44 s on 16 vCPUs (Intel Xeon).", "HSE06 single point, 3 runs (cell with vacuum): from 40 s (24 atoms, 9 k-points) to 2.1 min (48 atoms, 6 k-points) on 16 vCPUs (Intel Xeon), summing to 4.0 min.", "r²SCAN single point (36 atoms, 63 k-points, cell with vacuum): 85 s on 16 vCPUs (AMD EPYC).", "Together these used 14 vCPU-hours.", "These runs were for 6 cuts of its faces together."]}}